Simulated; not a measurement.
{"formula": "VAl3", "space_group": "I4/mmm", "property": "Seebeck coefficient against doping and temperature", "of": {"carriers": "electrons"}, "method": {"name": "Boltzmann equation at a constant relaxation time, on r²SCAN's bands with spin–orbit coupling", "program": "The DFT code and BoltzTraP2 26.3.1", "known_error": "In our tests on six undoped semimetals at 300 K, it had the wrong sign in four, and missed the measured coefficients by 9 to 177 μV/K. Our only test on a doped crystal whose bands overlap by over 0.1 eV in r²SCAN was Cu₃SbSe₄, which is really a semiconductor, and there it missed measured coefficients by up to 340 μV/K."}, "notes": ["BoltzTraP2 interpolated the bands from 639 k-points that symmetry leaves distinct, and misses further points near the edges by about 1 meV.", "Each mass is that of one parabolic band with as many electrons and the same conductivity or Seebeck coefficient. Those are of the electrons alone, and count the undoped crystal's own among them.", "The values without an axis are for grains of all orientations side by side.", "While one sign of carrier conducts, the coefficient depends on how the relaxation time changes with energy, and not on its length. The second set of values has scattering in proportion to the density of states, which in doped crystals missed measurements by more, nearly always falling short, and sometimes had the wrong sign. Among undoped semimetals it had the measured sign in CoSi, NbP, NbAs and TaAs, but on r²SCAN's bands not in Fe₂VAl.", "Doping only moves the Fermi level in the static crystal's bands, which is crude at 10²¹ per cm³. Phonon drag and polarons are left out, and whether the crystal can be so doped or so heated isn't calculated."], "caution": "Some of these results are doubtful; see the notes after them.", "structure": {"cell": {"a": 3.744, "c": 8.24}, "sites": [["V", "2a", 0, 0, 0], ["Al", "2b", 0, 0, 0.5], ["Al", "4d", 0, 0.5, 0.25]], "relaxed_in": "r²SCAN", "starting_structure": "a calculated one from the Materials Project"}, "values": {"net_doping_per_cm3": [1e+18, 1e+19, 1e+20, 1e+21], "seebeck_coefficient_microvolt_per_K": {"300 K": [2, 1, -5, -24], "600 K": [3, 3, -3, -40], "900 K": [5, 4, -1, -42]}, "seebeck_coefficient_with_scattering_by_density_of_states_microvolt_per_K": {"300 K": [-105, -104, -96, -7], "600 K": [-74, -74, -69, -20], "900 K": [-61, -61, -58, -27]}, "seebeck_coefficient_by_axis_microvolt_per_K": {"a": {"300 K": [2, 1, -6, -25], "600 K": [4, 3, -3, -42], "900 K": [7, 6, 0, -45]}, "c": {"300 K": [2, 1, -4, -22], "600 K": [3, 2, -3, -37], "900 K": [1, 1, -4, -39]}}, "conductivity_over_relaxation_time_1e18_per_ohm_m_s": {"300 K": [27, 27, 27, 47], "600 K": [35, 35, 35, 48], "900 K": [44, 44, 44, 52]}, "conductivity_over_relaxation_time_by_axis_1e18_per_ohm_m_s": {"a": {"300 K": [24, 24, 24, 43], "600 K": [32, 32, 32, 44], "900 K": [40, 40, 40, 48]}, "c": {"300 K": [33, 33, 33, 55], "600 K": [42, 42, 42, 56], "900 K": [51, 51, 51, 60]}}, "undoped_seebeck_coefficient_microvolt_per_K": {"300 K": 2, "600 K": 3, "900 K": 5}, "undoped_seebeck_coefficient_with_scattering_by_density_of_states_microvolt_per_K": {"300 K": -105, "600 K": -74, "900 K": -61}, "undoped_seebeck_coefficient_by_axis_microvolt_per_K": {"a": {"300 K": 2, "600 K": 4, "900 K": 7}, "c": {"300 K": 2, "600 K": 3, "900 K": 1}}, "undoped_conductivity_over_relaxation_time_1e18_per_ohm_m_s": {"300 K": 27, "600 K": 35, "900 K": 44}, "undoped_conductivity_over_relaxation_time_by_axis_1e18_per_ohm_m_s": {"a": {"300 K": 24, "600 K": 32, "900 K": 40}, "c": {"300 K": 33, "600 K": 42, "900 K": 51}}, "undoped_carriers_of_each_sign_per_cm3": {"300 K": 3.3e+20, "600 K": 4.6e+20, "900 K": 6.3e+20}, "fermi_level_above_the_conduction_band_bottom_eV": {"300 K": [0.07, 0.07, 0.08, 0.24], "600 K": [0.1, 0.1, 0.11, 0.24], "900 K": [0.13, 0.13, 0.14, 0.25]}, "conductivity_mass_in_electron_masses": {"300 K": [0.5, 0.5, 0.5, 0.6], "600 K": [0.53, 0.53, 0.54, 0.62], "900 K": [0.59, 0.59, 0.6, 0.67]}, "seebeck_mass_in_electron_masses": {"300 K": [1.5, 1.5, 1.4, 0.81], "600 K": [1.1, 1.1, 1.0, 0.85], "900 K": [0.97, 0.97, 0.96, 0.91]}, "highest_power_factor_over_relaxation_time_1e10_W_per_m_K2_s": {"300 K": 2.7, "600 K": 7.7, "900 K": 9.4}, "doping_at_that_power_factor_per_cm3": {"300 K": 1e+21, "600 K": 1e+21, "900 K": 1e+21}, "seebeck_coefficient_at_that_power_factor_microvolt_per_K": {"300 K": -24, "600 K": -40, "900 K": -42}, "overlap_of_these_bands_eV": 0.12}, "ground_state": {"method": "r²SCAN", "program": "dft", "energy_above_hull_meV_per_atom": 0, "magnetic_order": "none"}, "notes_on_the_results": {"notes": ["The undoped crystal's own electrons and holes change the coefficient by 10 μV/K or more up to 10²⁰ per cm³ at 300 K, up to 10²¹ at 600 K and up to 10²¹ at 900 K, and the second set's often at heavier doping and lower temperature too. Those values, of which some even have their sign reversed, hang on the overlap, and on giving electrons and holes the same relaxation time. HSE06 gives these bands no gap.", "The bands have an overlap of 0.12 eV, against an overlap of 0.14 eV without spin–orbit coupling. A narrow gap or an overlap can change much with the method, and these results with it.", "Within 0.3 eV of their bottom, the conduction bands have minima at a point near k = (0.11, 0.11, 0.89) (8 valleys) and at the zone-boundary point k = (0, 0, 1) (one valley, 0.14 eV higher). Here k is in the reciprocal axes of the conventional cell. Valleys with a barrier of under 15 meV between them count as one.", "If the real crystal has a gap, even HSE06 may leave it too narrow or closed, since the structure was relaxed without one, which can move the bonds that set it.", "The undoped values hang on the overlap, and the coefficient above all on the assumption that electrons and holes have the same relaxation time. At 300, 600 and 900 K the two sets disagree even in its sign, so the bands alone don't settle it.", "The highest power factor is sought among the dopings of 10¹⁷ to 10²¹ per cm³ that give the coefficient the carriers' own sign, and leave the Fermi level within 0.5 eV of the overlap. At 600 and 900 K it is still rising at one of those limits. At 300, 600 and 900 K its coefficient is under 100 μV/K in size, so the carriers' own conduction of heat would leave a poor thermoelectric.", "The remaining notes are on the crystal's structure and ground state.", "The ground state's bands, in r²SCAN, touch or overlap only slightly, and that functional can close a real gap."]}, "run_times": {"this_property": ["r²SCAN+SOC single point with band energies, 4 runs (4 atoms, 864 k-points): from 7 s (bands at 183 k-points) to 12 s (bands at 230 k-points) on 16 vCPUs, summing to 38 s.", "BoltzTraP2, band interpolation and Boltzmann transport (4 atoms, 6 bands, 639 irreducible k-points): 34 s on 4 vCPUs (Intel Xeon).", "BoltzTraP2, band interpolation and search for valleys (4 atoms, 6 bands, 639 irreducible k-points): 31 s on 4 vCPUs (Intel Xeon).", "Together these used 14 vCPU-minutes."]}}